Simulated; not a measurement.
{"formula": "MoSe2", "space_group": "P6_3/mmc", "property": "the electronic and static permittivities, Born charges and optical vibrations at Γ", "method": {"name": "the dielectric response, starting from the crystal as relaxed in PBE", "program": "our DFT code", "run_in": "PBE", "as_run": ["Our DFT code calculated the response to a field and the vibrations at Γ by perturbation theory in PBE, for the relaxed crystal."], "by_quantity": ["birefringence: PBE, of the electrons alone, at long wavelengths; in size", "refractive index: PBE, of the electrons alone, at long wavelengths"], "in_general": "Perturbation theory gives the electronic permittivity and, except in most magnets, the Born charges. Where it can't take the ground state's functional, another stands in. Harmonic vibrations give the ions' part. Against measurements, r²SCAN's electronic permittivity was typically 5% off (HSE06's 2%), at worst 31% high or 66% low, and the top frequency 3%. Across 120 crystals, r²SCAN's static permittivity was typically 4% off below 20, and 21% above. Our DFT code gives the electrons' response and force constants. A repeat uses VASP. Our own scripts take slopes where runs give only forces or Berry phases, impose symmetry and sum rules, find the modes, and apply Gonze and Lee's formulas.", "caveats": ["In our tests r²SCAN's ε∞ was 7% above measurement in GaAs, but 29% in Cu₂O, whose band edge has d states."]}, "notes": ["Our DFT code calculated the response to a field and the vibrations at Γ by perturbation theory in PBE, for the relaxed crystal."], "caution": "Some of these results are doubtful; see the notes after them.", "structure": {"cell": {"a": 3.321, "c": 15.133}, "sites": [["Mo", "2c", "1/3", "2/3", 0.25], ["Se", "4f", "1/3", "2/3", 0.6397]], "relaxed_in": "PBE", "starting_structure": "a calculated one from the Materials Project"}, "values": {"electronic_permittivity": 10.96, "static_permittivity": 11.3, "refractive_index": 3.31, "birefringence": 1.796, "lowest_optical_vibration_at_Γ_in_cm⁻¹": 5, "highest_vibration_at_Γ_without_the_longitudinal_shift_in_cm⁻¹": 343, "highest_vibration_at_Γ_with_the_longitudinal_shift_in_cm⁻¹": 343}, "notes_on_the_results": {"notes": ["Electronic permittivity ε∞, with the ions held: 14.43 in the plane of a and b and 4.01 along c, with a mean of 10.96. Well below the gap and above the vibrations, the mean gives a refractive index of 3.310, and the birefringence is 1.796, with the lower index for a field along c. In PBE, whose gaps are usually too narrow, the least direct gap is only 1.43 eV, so the index and the figures that follow from it may be too large. In our tests r²SCAN's ε∞ was 7% above measurement in GaAs, but 29% in Cu₂O, whose band edge has d states.", "Born charges in e, as means over directions: Mo −1.31 (principal values −1.76, −1.76 and −0.43), Se +0.66 (principal values +0.21, +0.88 and +0.88).", "Static permittivity, with the ions free and the cell held: 14.9 in the plane of a and b and 4.03 along c, with a mean of 11.3. Of the 0.31 that the ions add to the mean, 0.31 comes from the vibration at 277 cm⁻¹ (kinetic energy 62% Mo and 38% Se). The polar vibrations' mean frequency, weighted by what each adds and taken over inverse squares, is 278 cm⁻¹.", "Optical vibrations at Γ, without the longitudinal shift, in cm⁻¹: 5 (×2), 8, 162 (×2), 162 (×2), 235, 235, 277* (×2), 277 (×2), 342*, 343. Those marked * are infrared-active. The lowest one's kinetic energy is 62% Se and 38% Mo, and the highest one's 62% Mo and 38% Se. With the field that a long polar wave brings, the highest frequency in any direction is 343 cm⁻¹.", "The lowest frequency is too near zero to tell whether the crystal would distort, since for such a vibration a real one under 20 cm⁻¹ can't be told from an imaginary one."], "on_the_method": {"caveats": ["In PBE, whose gaps are usually too narrow, the least direct gap is only 1.43 eV, so the index and the figures that follow from it may be too large.", "The lowest frequency is too near zero to tell whether the crystal would distort, since for such a vibration a real one under 20 cm⁻¹ can't be told from an imaginary one."]}}, "run_times": {"this_calculation": ["Our DFT code, PBE DFPT Γ-point phonons, permittivity and Born charges with their ground state (6 atoms, 200 k-points, 200-point k-mesh for the field's response in a reduced basis): 2.4 min on 4 vCPUs (Intel Xeon)."]}}